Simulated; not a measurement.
{"step": "a step that breaks Ga18–H277 and Si269–H276 and forms Ga18–H276 and Si269–H277, which the search gave in place of the N vacancy + H₂ → 2 H on its cations, in a cell of charge +1", "site": "a vacancy of N", "place": "0.8 Å into the GaN from interface 2, the N face, (000-1), of GaN under Al₂SiO₅", "stack": "Al₂SiO₅ on GaN(0001)", "model": "The clean cell has 275 atoms and is 11.5 × 11.5 Å in the plane. It repeats 13 Å of GaN and 11 Å of amorphous Al₂SiO₅, with no vacuum. The cell is a periodic stack of 13 Å of GaN(0001), at its own r²SCAN lattice in the plane, and 11 Å of amorphous Al₂SiO₅, of about 2.8 g/cm³. The channel's two faces have 14 Ga–O, 7 N–Al, 5 N–Si, 3 N–H and 1 Ga–H bonds. The film has just enough oxygen to close every shell. The learned potentials NEP89 and PET-MAD melted the film and cooled it over about 110 ps, with restraints that kept the faces' chosen bonds, the layers and a small dipole, and kept it from crystallising. It was chosen from several such quenches for a clean gap and a weak field in the channel, in r²SCAN. r²SCAN made and undid 12 defects in it, to let it settle, and relaxed its atoms and its period. A real interface has many local structures, and this is only one model.", "method": "Plane-wave PAW DFT in our DFT code, with waves that fade out about a cutoff of 510 eV and end at 561, the one k-point (¼, ¼, ¼) and 0.01 eV of Gaussian smearing. A model of springs sketched routes for this step, with its possible partners and the sides from which they meet. PET-MAD and another learned potential followed those, and proposed 2 routes. The meta-GGA r²SCAN took a single point at each one's top, and relaxed the ends of each, with all atoms free in a fixed lattice. It ran a climbing-image nudged elastic band of five inner images on 1 of them. The screened hybrid HSE06 then relaxed that route's ends and band again. The values in the double range-separated hybrid HISS are single points on HSE06's structures. A charge's periodic images are removed by this study's own solution of Komsa and Pasquarello's model for layered dielectrics. A band edge is the bulk's in the same functional, lined up by the potential in its layer. Every functional's start, top and end were solved with a search for lower electronic states. This is one step at one site of one model, and another mechanism can be lower. The energies have no vibrations, tunnelling or temperature.", "known_errors": "Against 10 measured activation energies of H₂'s reaction with dangling bonds and of the H's loss, with zero-point terms, HSE06 was 0.35 eV off on average (16% of their size). That missed our marks, but beat predicting no change between like cases. The others' mean misses were: HISS 0.36 eV (17%), r²SCAN 0.39 eV (18%). At the Si and Ge of a channel, its barriers counted from H₂ in the gas were on average 0.33 eV too low (21%), and its energies to free an H atom 0.48 eV too high (18%). Some of the measured barriers count from H₂ dissolved in the oxide, which could move that first error by 0.1 eV (6%) either way. Those are all in Si, SiGe, SiC or SiO₂, and no other material's, passivant's or step's energy was checked. In 162 cases drawn at random, a wider search from another seed found a top over 0.1 eV lower in r²SCAN for 11, by up to 1.05 eV (65% of its barrier). In 124 cases, VASP's r²SCAN barrier on the same structures differed by 0.01 eV on average (0.9%).", "notes": ["The path was begun for the named step, so a more direct one between these ends can be much lower.", "In HSE06 and r²SCAN the step between the relaxed ends differs from its name, as Si269–H276 also breaks and H276–H277 is parted at both ends.", "The two paths differ in whether Ga22–H277 and Ga22–H276 change, so some of the functionals' spread may come from that."], "conventions": "The reaction energy is the end's less the start's. Each is this route's own local minimum, with the reactants or the products side by side, and their lowest form can lie well under it. Atoms keep their numbers in the clean stack, but for added ones and the site's own H, which follow those, and z runs across the layers. Each near atom is given in one periodic image, so a bond may cross the cell's edge. An IAO charge is an atom's charge in our DFT code's intrinsic atomic orbitals. This thin cell's gap is wider than the bulk's, so it can hold a carrier on atoms that it would leave in a thick layer.", "bonds_in_HSE06": {"broken": ["Ga18–H277", "Si269–H276"], "formed": ["Ga18–H276", "Si269–H277"]}, "barrier_eV": {"HSE06": 0.99, "HISS": 1.13, "r²SCAN": 0.93}, "reverse_barrier_eV": {"HSE06": 0.99, "HISS": 1.13, "r²SCAN": 0.93}, "reaction_energy_eV": {"HSE06": 0.0, "HISS": 0.0, "r²SCAN": 0.0}, "agreement_of_the_functionals": {"spread_of_the_barrier": "0.20 eV, or 20% of HSE06's barrier", "all_give_the_reaction_energy_one_sign": true}, "paths": {"HSE06": {"distance_along_it_angstrom": [0.0, 1.1, 2.18, 3.25, 4.31, 5.54, 6.67], "uncorrected_energy_eV": [0.0, 0.41, 0.72, 0.82, 0.98, 0.37, 0.0], "lengths_angstrom": {"Ga18–H276": [3.22, 3.04, 2.95, 2.98, 2.67, 2.44, 1.85], "Ga18–H277": [1.85, 1.68, 1.59, 1.53, 1.74, 2.82, 3.22], "Ga19–H276": [2.19, 1.82, 1.55, 1.6, 1.66, 1.77, 2.02], "Ga22–H276": [3.16, 2.8, 2.13, 1.74, 1.74, 1.79, 2.02], "Si269–H276": [1.47, 1.75, 2.72, 3.24, 3.13, 3.04, 2.9], "Si269–H277": [2.9, 2.95, 3.04, 2.49, 1.79, 1.46, 1.47], "H276–H277": [2.01, 1.97, 1.77, 1.77, 1.87, 1.84, 2.01]}}, "r²SCAN": {"distance_along_it_angstrom": [0.0, 1.24, 2.64, 4.06, 4.88, 5.79, 6.65], "uncorrected_energy_eV": [0.0, 0.4, 0.78, 0.93, 0.7, 0.17, 0.0], "lengths_angstrom": {"Ga18–H276": [3.18, 3.01, 2.99, 2.72, 2.6, 2.29, 1.81], "Ga18–H277": [1.81, 1.67, 1.56, 1.69, 2.37, 3.05, 3.18], "Ga19–H276": [2.15, 1.78, 1.56, 1.64, 1.71, 1.84, 2.15], "Ga22–H276": [3.11, 2.77, 1.87, 1.73, 1.75, 1.81, 1.93], "Ga22–H277": [1.93, 1.75, 1.95, 2.82, 2.97, 3.12, 3.11], "Si269–H276": [1.47, 1.78, 3.02, 3.14, 3.07, 2.99, 2.87], "Si269–H277": [2.87, 2.93, 2.84, 1.86, 1.49, 1.46, 1.47], "H276–H277": [2.01, 1.97, 1.74, 1.88, 1.82, 1.9, 2.01]}}}, "hydrogen's_vibrations_in_r²SCAN": {"moving_atoms_with_all_others_held": ["H276", "H277"], "harmonic_modes_per_cm": {"start": [662, 874, 1004, 1022, 1159, 2158], "top": [700, 798, 919, 1232, 1392, 1743], "end": [662, 874, 1005, 1022, 1160, 2157]}, "note": "The top's unstable mode needs atoms that are held here, so it isn't among these, and the top's zero-point term keeps a mode too many.", "zero_point_energy_to_add_eV": {"barrier": {"H": -0.006, "D": -0.004}, "reverse_barrier": {"H": -0.006, "D": -0.004}, "reaction_energy": {"H": 0.0, "D": 0.0}}}, "rates": {"about": "Estimates as (kT/h) exp(−barrier/kT), with any zero-point term above, and with no entropy or tunnelling. They are for atoms that already lie as at that end, so the supply of a reactant isn't in them. A barrier under 0.15 eV has none, nor has a path with no top between its ends, or an end that is held or that lies over a dip. The isotope ratio is from the harmonic partition functions of the modes above. An error of 0.1 eV is a factor of 18 at 125 °C, and of 6 at 400 °C.", "forward at 125 °C": {"log10_per_second": {"HSE06": 0.5, "HISS": -1.3, "r²SCAN": 1.2}, "spread_in_decades": 2.5, "rate_over_that_with_D_for_every_moving_H": 1.1}, "forward at 400 °C": {"log10_per_second": {"HSE06": 5.8, "HISS": 4.7, "r²SCAN": 6.2}, "spread_in_decades": 1.5, "rate_over_that_with_D_for_every_moving_H": 1.0}, "reverse at 125 °C": {"log10_per_second": {"HSE06": 0.5, "HISS": -1.3, "r²SCAN": 1.2}, "spread_in_decades": 2.5, "rate_over_that_with_D_for_every_moving_H": 1.1}, "reverse at 400 °C": {"log10_per_second": {"HSE06": 5.8, "HISS": 4.7, "r²SCAN": 6.2}, "spread_in_decades": 1.5, "rate_over_that_with_D_for_every_moving_H": 1.0}}, "electrons_in_HSE06": {"gap of GaN, eV": 3.21, "start": {"iao_charges": {"H276": -0.23, "H277": -0.16, "Si269": 1.61, "Ga19": 0.83, "Ga18": 0.81, "Ga22": 0.83}, "localised orbitals over the valence edge of GaN": [{"eV": 3.66, "spin": "both", "filling": 0.0, "largest_shares": {"H277": 0.1, "Ga18": 0.07, "Ga19": 0.06, "Ga22": 0.04}}]}, "top": {"iao_charges": {"H276": -0.17, "H277": -0.22, "Si269": 1.7, "Ga19": 0.79, "Ga18": 0.76, "Ga22": 0.82}, "localised orbitals over the valence edge of GaN": [{"eV": 3.78, "spin": "both", "filling": 0.0, "largest_shares": {"Ga18": 0.06, "H277": 0.06, "Si269": 0.04, "H276": 0.03}}]}, "end": {"iao_charges": {"H276": -0.16, "H277": -0.23, "Si269": 1.61, "Ga19": 0.83, "Ga18": 0.81, "Ga22": 0.83}, "localised orbitals over the valence edge of GaN": [{"eV": 3.66, "spin": "both", "filling": 0.0, "largest_shares": {"H276": 0.1, "Ga18": 0.07, "Ga19": 0.06, "Ga22": 0.04}}]}}, "ends_in_HSE06": {"start": [{"atom": "H276", "bonds_angstrom": {"Si269": 1.466}}, {"atom": "H277", "bonds_angstrom": {"Ga18": 1.851}}, {"atom": "Si269", "bonds_angstrom": {"H276": 1.466, "O180": 1.554, "O210": 1.641, "O273": 1.643}, "bond_angles_degrees": [99.5, 101.5, 107.4, 111.2, 112.1, 122.5]}, {"atom": "Ga19", "bonds_angstrom": {"N34": 1.897, "N14": 1.899, "N5": 1.913}, "bond_angles_degrees": [111.2, 112.0, 113.1]}, {"atom": "Ga18", "bonds_angstrom": {"H277": 1.851, "N3": 1.883, "N13": 1.893, "N33": 1.899}, "bond_angles_degrees": [94.6, 109.0, 111.5, 111.6, 112.9, 116.7]}, {"atom": "Ga22", "bonds_angstrom": {"N8": 1.87, "N9": 1.894, "N37": 1.927}, "bond_angles_degrees": [113.4, 114.0, 114.7]}], "end": [{"atom": "H276", "bonds_angstrom": {"Ga18": 1.851}}, {"atom": "H277", "bonds_angstrom": {"Si269": 1.465}}, {"atom": "Si269", "bonds_angstrom": {"H277": 1.465, "O180": 1.553, "O210": 1.641, "O273": 1.642}, "bond_angles_degrees": [99.5, 101.5, 107.4, 111.3, 112.1, 122.5]}, {"atom": "Ga19", "bonds_angstrom": {"N34": 1.897, "N14": 1.899, "N5": 1.913}, "bond_angles_degrees": [111.2, 112.0, 113.1]}, {"atom": "Ga18", "bonds_angstrom": {"H276": 1.851, "N3": 1.883, "N13": 1.893, "N33": 1.899}, "bond_angles_degrees": [94.6, 109.0, 111.6, 111.6, 112.8, 116.7]}, {"atom": "Ga22", "bonds_angstrom": {"N8": 1.87, "N9": 1.894, "N37": 1.927}, "bond_angles_degrees": [113.4, 114.0, 114.7]}]}, "near_atoms_in_HSE06_angstrom": {"start": {"H277": [0.29, 0.55, 1.19], "Ga18": [-0.23, -1.22, 1.43], "Si269": [0.29, 0.64, -1.71], "H276": [-0.33, 1.31, -0.57], "O239": [-2.08, 0.17, -1.65], "O273": [1.87, 0.86, -1.35], "O210": [0.12, -0.98, -1.48], "N13": [-1.9, -1.61, 0.63], "Ga19": [-1.1, 2.0, 1.37], "N3": [1.07, -2.41, 0.77], "Al231": [-1.72, -1.54, -1.35], "Ga22": [2.19, 1.19, 1.33], "Al229": [0.88, -2.53, -1.08], "N14": [-2.78, 1.43, 0.68], "Si262": [-2.76, 1.5, -1.11], "O180": [-0.02, 1.05, -3.18], "N33": [-0.2, -1.12, 3.33], "N8": [3.34, -0.11, 0.64], "O268": [-1.93, 2.84, -1.49], "O204": [0.78, 3.22, -1.65], "Al220": [2.47, 2.63, -1.42], "N5": [-0.61, 3.71, 0.66], "N9": [2.47, 2.91, 0.59], "Ga49": [0.27, 0.67, 3.92], "Si221": [-0.62, 3.75, -1.14], "N34": [-1.05, 1.94, 3.26], "N37": [2.02, 1.18, 3.25], "Ga26": [5.09, 0.43, 1.28], "Ga27": [4.22, 3.48, 1.23]}, "top, those over 0.1 Å from the start": {"H277": [0.0, 0.0, 0.0], "Ga18": [-0.25, -1.23, 1.21], "Si269": [0.19, 0.35, -1.74], "H276": [0.44, 1.36, 1.21], "O239": [-1.68, 0.22, -1.51], "O273": [1.73, 0.83, -1.29], "O210": [0.22, -1.26, -1.97], "N13": [-1.96, -1.68, 0.52], "Ga19": [-1.04, 2.07, 1.45], "N3": [1.07, -2.46, 0.65], "Al231": [-1.72, -1.68, -1.51], "Al229": [0.89, -2.7, -1.2], "Si262": [-2.66, 1.48, -1.04], "O180": [-0.01, 1.16, -3.07], "N33": [-0.19, -1.06, 3.15], "O204": [0.79, 3.25, -1.54]}, "end, those over 0.1 Å from the start": {"H277": [-0.33, 1.31, -0.57], "H276": [0.29, 0.55, 1.19]}}, "run_times": ["r²SCAN relaxation in our DFT code (275 atoms): 123 s on 16 vCPUs (AMD EPYC).", "r²SCAN single point with a search for lower states in our DFT code, 4 runs (275 to 276 atoms): 134 to 376 s each on 16 vCPUs (AMD EPYC, Intel Xeon).", "sketches of the reaction's routes from a model of springs: 5 s on 2 vCPUs (AMD EPYC).", "searches for saddles and their ends with a learned potential, and not DFT (276 atoms): 43 s on one shared H100.", "r²SCAN single point in our DFT code, 2 runs (276 atoms): 78 to 106 s each on 16 vCPUs (AMD EPYC 9755, Intel Xeon).", "r²SCAN relaxation of a reaction's end in our DFT code, 5 runs (276 atoms): 120 to 449 s each on 16 vCPUs (AMD EPYC, Intel Xeon).", "search of the reaction's routes with the learned potential PET-MAD (276 atoms): 826 s on 16 vCPUs (Intel Xeon).", "r²SCAN elastic band in our DFT code (276 atoms): 899 s on 16 vCPUs (AMD EPYC).", "HSE06 relaxation in our DFT code (275 atoms): 426 s on 16 vCPUs (AMD EPYC).", "HSE06 single point with a search for lower states in our DFT code (275 atoms): 43 s on one H200.", "HSE06 relaxation of a reaction's end in our DFT code, 2 runs (276 atoms): 16 to 22 s each on one H100.", "HSE06 elastic band in our DFT code (276 atoms): 103 s on one H100.", "HSE06 single point with a search for lower states in our DFT code, 3 runs (276 atoms): 39 to 40 s each on one H100.", "HISS single point with a search for lower states in our DFT code, 4 runs (275 to 276 atoms): 54 to 75 s each on one H100.", "r²SCAN displacements of hydrogen in our DFT code, 3 runs (276 atoms): 320 to 865 s each on 16 vCPUs (AMD EPYC, Intel Xeon)."]}